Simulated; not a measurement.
{"formula": "NiPd3Se4", "space_group": "P4_2/m", "property": "relaxed structure and formation energy", "method": {"name": "r²SCAN", "program": "dft", "known_error": "On compounds other than oxides and halides in our tests, it missed measured formation enthalpies by 0.06 eV per atom and volumes by 1.6% on average. Its competing phases and elements may have used any of our builds. Put on one zero, their energies agreed within 0.13 meV per atom in nine of ten, but about one magnetic run in fifty ended in another state."}, "notes": ["A learned potential took the relaxation's first steps, and DFT finished it. No distortion of lower symmetry was looked for, except any that an order of spins or orbitals brings, so the crystal may be unstable against one.", "The hull is built from a list of measured and predicted phases of these elements, in the same method. Most of those were relaxed by a learned potential and then loosely by DFT, which in a few left the potential's cell as it was.", "In our tests the cohesive energies of 22 transition metals missed by 0.4 eV per atom on average, and a compound carries its elements' errors in proportion.", "A label such as Pd1 counts that element's sites, in the structure's order.", "The formation energy is relative to ferromagnetic fcc Ni, fcc Pd (ferromagnetic in r²SCAN, unlike the real metal; the moments lower that metal by about 10 meV per Pd atom) and trigonal Se.", "Our list of phases has no other structure of this formula, so none was compared."], "caution": "Some of these results are doubtful; see the notes after them.", "values": {"formation_energy_eV_per_atom": -0.374, "energy_above_hull_meV_per_atom": 5, "cohesive_energy_eV_per_atom": 3.76, "band_gap_eV": 0.0, "states_at_fermi_level_per_eV_per_atom": 0.04, "unenhanced_sommerfeld_coefficient_mJ_per_K2_per_mol_of_atoms": 0.1, "density_g_per_cm3": 7.43, "volume_Å3_per_atom": 19.39, "magnetic_order": "none", "dimensions_of_bonding": 3, "is_polar": false, "nearest_neighbours_Å": {"Ni–Se": 2.31, "Pd–Se": 2.46}, "neighbours": {"Ni": "4 Se at 2.31 Å [NiSe₄ square, angles 84 to 96°]", "Pd1": "4 Se at 2.47 Å [PdSe₄ square]", "Pd2": "4 Se (2 at 2.46 and 2 at 2.47 Å) [PdSe₄ square, angles 78 to 100°]", "Se": "1 Ni at 2.31 Å and 3 Pd (1 at 2.46 and 2 at 2.47 Å)"}, "shortest_distances_of_other_pairs_Å": {"Pd–Pd": 3.26, "Ni–Pd": 3.48}, "lowest_mixture_of_other_formulas": [{"formula": "PdSe", "space_group": "P4_2/m", "share_of_atoms": 0.75, "formation_energy_eV_per_atom": -0.389, "structure_is_from": "the Materials Project"}, {"formula": "NiSe", "space_group": "P6_3/mmc", "share_of_atoms": 0.25, "formation_energy_eV_per_atom": -0.348, "structure_is_from": "the Materials Project"}], "energy_above_that_mixture_meV_per_atom": 5}, "structure": {"cell": {"a": 6.717, "c": 6.877}, "sites": [["Ni", "2c", 0, 0.5, 0], ["Pd", "2e", 0, 0, 0.25], ["Pd", "4j", 0.4596, 0.261, 0], ["Se", "8k", 0.181, 0.3195, 0.2244]], "relaxed_in": "r²SCAN", "before_relaxation": {"source": "a calculated one, made by putting other elements into a structure from the Materials Project or the Crystallography Open Database and relaxing it with the learned potential PET-OMat", "space_group": "P4_2/m", "cell": {"a": 6.754, "c": 6.969}, "sites": [["Ni", "2c", 0, 0.5, 0], ["Pd", "2e", 0, 0, 0.25], ["Pd", "4j", 0.4594, 0.2586, 0], ["Se", "8k", 0.1813, 0.3198, 0.2245]]}}, "notes_on_the_results": {"notes": ["The states at the Fermi level are averaged over about 0.1 eV. Its bands overlap so little that this average may be what gives it most of them, so they and the Sommerfeld coefficient are only rough.", "Through its 4 Se, Ni shares edges with 2 Pd, and corners with 8 Pd. Through its 4 Se, Pd1 shares corners with 4 Ni and 8 Pd (Pd–Se–Pd 106 to 125°). Through its 4 Se, Pd2 shares an edge with 1 Ni, and corners with 2 Ni and 8 Pd (Pd–Se–Pd 106 to 125°).", "No lower state came from starting with parallel spins.", "It has no gap, as the valence and conduction bands overlap, by at least 0.07 eV.", "Its bands, in r²SCAN, touch or overlap only slightly, and that functional can close a real gap."]}, "run_times": {"relaxation_and_ground_state": ["The learned potential PET-OMat, first guess at the structure, which DFT may not use (16 atoms): 8 s on 4 vCPUs (AMD EPYC).", "r²SCAN single point, 2 runs (16 atoms): 19 s (108 k-points, light settings) and 21 s (36 k-points, spin-polarised) on 4 vCPUs (Intel Xeon).", "r²SCAN single point, 3 runs (16 atoms): from 15 s (288 k-points) to 16 s (108 k-points, spin-polarised, light settings) on 16 vCPUs (Intel Xeon), summing to 46 s.", "r²SCAN relaxation (16 atoms, 128 k-points, 5 steps): 24 s on 16 vCPUs (Intel Xeon).", "r²SCAN single point with band energies, 2 runs (16 atoms, 144 k-points): 31 s (bands at 124 k-points) and 61 s (bands at 361 k-points) on 16 vCPUs (Intel Xeon).", "r²SCAN single point with band energies (16 atoms, 144 k-points, bands at 6 k-points): 32 s on 4 vCPUs (Intel Xeon).", "Together these used 49 vCPU-minutes."]}}